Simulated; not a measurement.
{"property": "hyperfine couplings of a paramagnetic defect, as ESR and ENDOR would see them", "host": "diamond", "formula": "C", "defect": "Al on a site of C next to O on a site of C", "symbol": "Al_C–O_C", "charge": -2, "spin_S": "1/2", "method": "Every coupling is calculated by DFT, and not measured, in the plane-wave PAW program VASP 6.6.1 (a patched build), with the tensors as in Szász, Hornos, Marsman and Gali (Phys. Rev. B 88, 075202). Each is under its method's name: the screened hybrid HSE06; DD-PBE0, an unscreened hybrid with a share of 1/ε∞ = 0.173 of exact exchange (with ε∞ from r²SCAN in our DFT code); the meta-GGA r²SCAN; or the GGA PBEsol. With less exact exchange a trapped carrier tends to spread further. The cell has 216 sites, on r²SCAN's lattice from our DFT code, with the Γ point alone, a cutoff of 400 eV and the PAW files Al_GW, C and O. The starting structure and the spin came from an earlier search over sites, shapes and spins, in r²SCAN and HSE06 in our DFT code. HSE06 relaxed it at that spin, aiming at forces under 0.05 eV/Å. Each method was then made self-consistent at that one structure and spin, from HSE06's orbitals. The contact term includes VASP's perturbative term for the core's polarisation at C and O, which VASP finds with a GGA's potential in every method. It leaves out the frozen core's polarisation at Al. The calculation is scalar-relativistic, with no spin–orbit coupling, and so has no g shift and no orbital term. It has no vibrations either. Nuclear spins, moments and abundances are from EasySpin's table, after Stone (IAEA INDC(NDS)-0658 and 0650).", "lab_check": "For nuclei other than transition-metal guests' own, the method passed its check against 73 measured couplings of 45 centres: HSE06's median error in a coupling's size was 7%, with 65 within 30%. DD-PBE0's was 7%, r²SCAN's 10% and PBEsol's 19%. HSE06's median error in 16 measured quadrupole couplings' sizes was 8%, and 58 of 71 centres had the point group of their source's model. Signs weren't checked, and many of the measured values were read from abstracts or from others' tables. Another 8 measured centres have no finished calculation.", "known_error": "In tests in HSE06 on a few centres, the largest coupling of the atom with the most spin changed by up to 7% in a cell twice as large (5 centres, in SiC, AlN, Si₃N₄ and HfO₂), by up to 3% with a higher cutoff and finer grids (9 centres), and by under 1% when relaxed further (10). In the first two of those tests, weaker couplings changed by up to 11% and 6%. All of those were at the Γ point. For five more centres in smaller cells of InGaZnO₄, In₂O₃ and ZnO, three of them at a mean-value point, the higher cutoff and finer grids changed none by over 4%. In narrower gaps the spin reaches further, and the errors are larger: for Se⁺ in Si, in PBEsol, 512 sites on a mesh changed the nearest Si's coupling by about 20%, and a weaker one by over a factor of two. Each PAW file was tested on a few small radicals or free ions, against all-electron X2C in PySCF in the same functional, with the coupling's operator by our own code. Each isotope below has VASP's error in a for the worst test with s-like spin, and for the worst with pure p or d spin, whose a comes from polarisation alone, where there was such a test. Those errors are percentages of the all-electron HSE06 value, and a positive one lies on the side away from zero. With p or d spin, much of r²SCAN's and PBEsol's difference from HSE06 in a is this error in the core's treatment, so b and the atoms' spins compare the functionals more fairly. The field gradients weren't tested in that way. Quadrupole couplings of B, Zn, Ga, Ge and In may be somewhat off. Searching 61 defects again, with three times the random moves, found a lower state at 7 of their 183 stable charges (4%).", "definitions": "Couplings are for H = S·A·I, with the state's whole spin S, and include the sign of the isotope's magnetic moment. The isotropic part a is the contact term. The axial part b is half of the dipolar principal value of largest size, so an axial tensor has a + 2b along its axis and a − b across it. At g = 2, 28.0 MHz splits a line by 1 mT. Vzz is the electric field gradient's principal value of largest size, and η is |Vxx − Vyy|/|Vzz|. In the methods other than HSE06, b and Vzz are from the principal values whose axes lie nearest to HSE06's. An atom's spin is the net spin, in electrons, of all the space that is nearer to it than to any other atom, so a vacancy's is shared among its neighbours. The parts by angular momentum are those within its PAW sphere, which misses much of a diffuse orbital and can take in some of a neighbour's. Places are in Å from the defect's middle. They and the axes are in the Cartesian frame of the primitive cell below. A small v is a vacancy.", "notes": ["The quadrupole coupling of Al may be somewhat too small, through its PAW file."], "structure_in_HSE06": {"in_words": "One Al lies 0.41 Å from a 4-fold site of C, with 1 O at 1.64 Å and 4 C at 1.81 to 2.21 Å. One O lies 0.64 Å from a 4-fold site of C, with 1 C at 1.29 Å and 1 Al at 1.64 Å. Those two atoms are 1.64 Å apart.", "atoms_as_element_x_y_z_spin": ["Al -0.68 0.18 -0.42 0.01", "O 0.68 -0.18 0.42 0.11", "C 1.20 0.66 1.25 0.03", "C -1.78 -0.55 -1.66 0.00", "C -1.75 1.46 0.36 0.00", "C 1.15 -1.46 -0.87 0.60", "C 0.21 1.42 -1.59 0.00", "C 1.97 -0.34 2.08 0.00", "C 1.99 1.48 0.27 0.00"]}, "spin_on_all_atoms_by_element": {"HSE06": {"Al": 0.01, "C": 0.88, "O": 0.12}, "DD-PBE0": {"Al": 0.01, "C": 0.88, "O": 0.12}, "r²SCAN": {"Al": 0.01, "C": 0.89, "O": 0.11}, "PBEsol": {"Al": 0.01, "C": 0.87, "O": 0.12}}, "isotopes": {"¹⁷O": {"I": "5/2", "γ/2π_MHz/T": -5.774, "Q_barn": -0.0256, "natural_abundance_percent": 0.038, "tests_on_radicals": {"with s-like spin": {"all_electron_a_in_HSE06_MHz": -275, "VASP's_error_percent": {"HSE06": 3, "r²SCAN": 15, "PBEsol": 6}}, "with pure p spin": {"all_electron_a_in_HSE06_MHz": -58.8, "VASP's_error_percent": {"HSE06": 5, "r²SCAN": 69, "PBEsol": 19}}, "VASP's_error_in_b_in_HSE06_percent": 2}}, "²⁷Al": {"I": "5/2", "γ/2π_MHz/T": 11.103, "Q_barn": 0.1466, "natural_abundance_percent": 100.0, "tests_on_radicals": {"with s-like spin": {"all_electron_a_in_HSE06_MHz": 640, "VASP's_error_percent": {"HSE06": -1, "r²SCAN": -5, "PBEsol": 0}}, "with pure p spin": {"all_electron_a_in_HSE06_MHz": -118, "VASP's_error_percent": {"HSE06": 4, "r²SCAN": 11, "PBEsol": -4}}, "VASP's_error_in_b_in_HSE06_percent": 0}}, "¹³C": {"I": "1/2", "γ/2π_MHz/T": 10.708, "natural_abundance_percent": 1.07, "tests_on_radicals": {"with s-like spin": {"all_electron_a_in_HSE06_MHz": 288, "VASP's_error_percent": {"HSE06": 1, "r²SCAN": 9, "PBEsol": 5}}, "with pure p spin": {"all_electron_a_in_HSE06_MHz": 83.2, "VASP's_error_percent": {"HSE06": 5, "r²SCAN": 40, "PBEsol": 19}}, "VASP's_error_in_b_in_HSE06_percent": 3}}}, "about_the_shells": "No symmetry was imposed on the runs. The approximate point group has those of the crystal's operations that keep the nearby atoms within 0.07 Å (0.2 Å in a flexible network, if its bonds match), and the main spins and their couplings within 15%, in HSE06 or on a mesh if one was run. Spins and tensors are averaged over it, since the supercell and its k-point often have less symmetry than the defect. Where they split like nuclei by more than that, the group found is too low. A shell is the nuclei of one element that lie about as far from the defect's middle and whose principal values match within about 5% of the largest, by symmetry or by chance. Its values are their mean, and its place, neighbours and axis are those of one of them. Only the defect's own atoms, those with the most spin and the most strongly coupled are given, and none that lies nearly as close to the defect's image in the next cell. The values are for one frozen structure, whose spin can be gathered on fewer atoms than ESR finds. A real centre that hops or tunnels between like distortions shows their average, and one on another of the host's sites may differ.", "approximate_point_group": "C1", "shells": [{"nucleus": "¹⁷O", "count": 1, "role": "the defect's own", "place_Å": "0.68 -0.18 0.42", "from_the_nearest_atom_with_the_most_spin_Å": 1.88, "neighbours": "1 C at 1.29 Å and 1 Al at 1.64 Å", "spin_on_each_atom": {"HSE06": 0.115, "DD-PBE0": 0.116, "r²SCAN": 0.107, "PBEsol": 0.119}, "spin_in_its_sphere_in_HSE06": {"s": 0.024, "p": 0.073}, "isotropic_a_MHz": {"HSE06": -220, "DD-PBE0": -209, "r²SCAN": -218, "PBEsol": -163}, "core's_part_of_a_in_HSE06_MHz": 8.77, "axial_b_MHz": {"HSE06": -15.4, "DD-PBE0": -15.7, "r²SCAN": -14.1, "PBEsol": -16.3}, "principal_values_in_HSE06_MHz": [-250, -205, -204], "axis_of_b_in_HSE06": "-0.61 0.42 0.67", "quadrupole_coupling_eQVzz/h_MHz": {"HSE06": -9.92, "DD-PBE0": -9.79, "r²SCAN": -9.86, "PBEsol": -9.09}, "η_in_HSE06": 0.41}, {"nucleus": "²⁷Al", "count": 1, "role": "the defect's own", "place_Å": "-0.68 0.18 -0.42", "from_the_nearest_atom_with_the_most_spin_Å": 2.5, "neighbours": "1 O at 1.64 Å and 4 C at 1.81 to 2.21 Å", "spin_on_each_atom": {"HSE06": 0.008, "DD-PBE0": 0.008, "r²SCAN": 0.006, "PBEsol": 0.01}, "spin_in_its_sphere_in_HSE06": {"s": -0.001, "p": -0.001, "d": 0.002}, "isotropic_a_MHz": {"HSE06": -8.15, "DD-PBE0": -7.87, "r²SCAN": -8.64, "PBEsol": -5.68}, "axial_b_MHz": {"HSE06": 1.5, "DD-PBE0": 1.45, "r²SCAN": 1.33, "PBEsol": 1.15}, "principal_values_in_HSE06_MHz": [-9.92, -9.39, -5.15], "axis_of_b_in_HSE06": "0.87 -0.45 -0.21", "quadrupole_coupling_eQVzz/h_MHz": {"HSE06": -14.3, "DD-PBE0": -14.2, "r²SCAN": -14.2, "PBEsol": -13.9}, "η_in_HSE06": 0.41}, {"nucleus": "¹³C", "count": 1, "role": "the one with the most spin in HSE06", "place_Å": "1.15 -1.46 -0.87", "neighbours": "3 C at 1.48 to 1.49 Å", "spin_on_each_atom": {"HSE06": 0.598, "DD-PBE0": 0.578, "r²SCAN": 0.598, "PBEsol": 0.494}, "spin_in_its_sphere_in_HSE06": {"s": 0.037, "p": 0.384}, "isotropic_a_MHz": {"HSE06": 174, "DD-PBE0": 162, "r²SCAN": 215, "PBEsol": 125}, "core's_part_of_a_in_HSE06_MHz": -84.5, "axial_b_MHz": {"HSE06": 70.8, "DD-PBE0": 68.9, "r²SCAN": 73.3, "PBEsol": 58.8}, "principal_values_in_HSE06_MHz": [316, 104, 103], "axis_of_b_in_HSE06": "-0.55 0.59 0.59"}, {"nucleus": "¹³C", "count": 1, "place_Å": "1.00 -3.11 -2.48", "from_the_nearest_atom_with_the_most_spin_Å": 2.31, "neighbours": "4 C at 1.53 to 1.55 Å", "spin_on_each_atom": {"HSE06": 0.046, "DD-PBE0": 0.045, "r²SCAN": 0.046, "PBEsol": 0.042}, "spin_in_its_sphere_in_HSE06": {"s": 0.008, "p": 0.023}, "isotropic_a_MHz": {"HSE06": 58.3, "DD-PBE0": 56.7, "r²SCAN": 60.9, "PBEsol": 51.4}, "core's_part_of_a_in_HSE06_MHz": -3.7, "axial_b_MHz": {"HSE06": 4.84, "DD-PBE0": 4.73, "r²SCAN": 4.96, "PBEsol": 4.2}, "principal_values_in_HSE06_MHz": [68.0, 53.5, 53.4], "axis_of_b_in_HSE06": "0.59 -0.58 -0.57"}, {"nucleus": "¹³C", "count": 1, "place_Å": "-0.98 -1.37 1.13", "from_the_nearest_atom_with_the_most_spin_Å": 2.92, "neighbours": "3 C at 1.47 to 1.54 Å and 1 Al at 2.21 Å", "spin_on_each_atom": {"HSE06": 0.038, "DD-PBE0": 0.044, "r²SCAN": 0.04, "PBEsol": 0.072}, "spin_in_its_sphere_in_HSE06": {"s": 0.005, "p": 0.024}, "isotropic_a_MHz": {"HSE06": 29.6, "DD-PBE0": 31.9, "r²SCAN": 31.1, "PBEsol": 42.6}, "core's_part_of_a_in_HSE06_MHz": -4.66, "axial_b_MHz": {"HSE06": 4.81, "DD-PBE0": 5.43, "r²SCAN": 5.07, "PBEsol": 8.26}, "principal_values_in_HSE06_MHz": [39.2, 25.0, 24.6], "axis_of_b_in_HSE06": "-0.57 -0.51 0.64"}, {"nucleus": "¹³C", "count": 1, "place_Å": "1.20 0.66 1.25", "from_the_nearest_atom_with_the_most_spin_Å": 3.0, "neighbours": "1 O at 1.29 Å and 3 C at 1.50 to 1.53 Å", "spin_on_each_atom": {"HSE06": 0.029, "DD-PBE0": 0.028, "r²SCAN": 0.03, "PBEsol": 0.025}, "spin_in_its_sphere_in_HSE06": {"s": 0.004, "p": 0.017}, "isotropic_a_MHz": {"HSE06": 26.9, "DD-PBE0": 26.1, "r²SCAN": 29.4, "PBEsol": 22.6}, "core's_part_of_a_in_HSE06_MHz": -3.33, "axial_b_MHz": {"HSE06": 4.49, "DD-PBE0": 4.38, "r²SCAN": 4.62, "PBEsol": 3.73}, "principal_values_in_HSE06_MHz": [35.8, 22.6, 22.2], "axis_of_b_in_HSE06": "0.53 0.60 0.60"}, {"nucleus": "¹³C", "count": 1, "place_Å": "2.80 -3.09 -0.67", "from_the_nearest_atom_with_the_most_spin_Å": 2.33, "neighbours": "4 C at 1.53 to 1.55 Å", "spin_on_each_atom": {"HSE06": 0.018, "DD-PBE0": 0.018, "r²SCAN": 0.019, "PBEsol": 0.018}, "spin_in_its_sphere_in_HSE06": {"s": 0.003, "p": 0.008}, "isotropic_a_MHz": {"HSE06": 22.9, "DD-PBE0": 22.5, "r²SCAN": 24.6, "PBEsol": 21.3}, "core's_part_of_a_in_HSE06_MHz": -1.21, "axial_b_MHz": {"HSE06": 1.99, "DD-PBE0": 1.94, "r²SCAN": 2.02, "PBEsol": 1.72}, "principal_values_in_HSE06_MHz": [26.9, 21.3, 20.5], "axis_of_b_in_HSE06": "-0.60 0.65 0.47"}, {"nucleus": "¹³C", "count": 1, "place_Å": "0.11 -2.22 -1.59", "from_the_nearest_atom_with_the_most_spin_Å": 1.48, "neighbours": "4 C at 1.48 to 1.56 Å", "spin_on_each_atom": {"HSE06": 0.003, "DD-PBE0": 0.004, "r²SCAN": -0.002, "PBEsol": 0.01}, "spin_in_its_sphere_in_HSE06": {"s": -0.004, "p": -0.016}, "isotropic_a_MHz": {"HSE06": -24.5, "DD-PBE0": -22.1, "r²SCAN": -24.7, "PBEsol": -15.4}, "core's_part_of_a_in_HSE06_MHz": 3.02, "axial_b_MHz": {"HSE06": 1.61, "DD-PBE0": 1.62, "r²SCAN": 1.59, "PBEsol": 1.55}, "principal_values_in_HSE06_MHz": [-26.4, -25.8, -21.2], "axis_of_b_in_HSE06": "0.68 0.54 0.50"}], "agreement_between_methods": {"about": "Each is against HSE06. The overlap is 1 − Σ|s − s′|/Σ(|s| + |s′|) over all atoms, and is 1 where their spins are the same. The counts and the mean are over the shells above that have a principal value of 5 MHz or more in HSE06, and the mean is of the changes' sizes, in the principal value whose axis lies nearest to that of HSE06's largest.", "DD-PBE0": {"overlap_of_the_atoms'_spins": 0.98, "shells_with_the_same_sign_of_a": "8 of 8", "same_strongest_shell": true, "mean_change_in_the_largest_principal_value_percent": 5}, "r²SCAN": {"overlap_of_the_atoms'_spins": 0.98, "shells_with_the_same_sign_of_a": "8 of 8", "same_strongest_shell": true, "mean_change_in_the_largest_principal_value_percent": 5}, "PBEsol": {"overlap_of_the_atoms'_spins": 0.89, "shells_with_the_same_sign_of_a": "8 of 8", "same_strongest_shell": true, "mean_change_in_the_largest_principal_value_percent": 24}}, "host_crystal": {"space_group": "Fd-3m", "primitive_cell_Å": ["0.0000 1.7799 -1.7799", "-1.7799 -1.7799 0.0000", "0.0000 1.7799 1.7799"], "supercell_matrix": [[-3, 0, 3], [-3, 0, -3], [-3, -6, -3]], "nearest_image_Å": 10.7}, "run_times": ["a rough start in PBEsol or PBEsol+U, an HSE06 relaxation, and the couplings in HSE06 and then in the three other methods, in VASP (216 atoms): 4,076 s on 16 vCPUs (AMD EPYC)."]}